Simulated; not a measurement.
{"formula": "Rb5Li6B11O22", "space_group": "C2", "property": "the band gap in the modified Becke–Johnson potential, a semilocal stand-in for a hybrid", "method": {"name": "the mBJ potential, starting from the crystal as relaxed in r²SCAN", "program": "VASP 6.6.1", "run_in": "mBJ", "in_general": "Tran and Blaha's potential (2009) is made for gaps. It is self-consistent on the ground state's structure and magnetic order, without spin–orbit coupling. In our tests against measured gaps, it erred by 0.2 eV without bias for 29 common s–p semiconductors, where r²SCAN was 0.55 too low. mBJ averaged 0.7 too low for wide-gap insulators, 0.4 for empty d shells and 1.3 for copper(I). Open d shells can be far off. VASP gives the potential and its levels, and our own scripts find the band edges.", "caveats": ["The authors of mBJ fitted its two parameters to the measured band gaps of 23 solids, and this crystal may have been among them."]}, "values": {"band_gap_in_mBJ_in_eV": 7.56, "excess_of_the_least_direct_gap_over_the_band_gap_in_mBJ_in_eV": 0.09}, "structure": {"cell": {"a": 11.636, "b": 7.111, "c": 13.756, "beta": 106.98}, "sites": [["Rb", "2a", 0, 0, 0], ["Rb", "4c", 0.1795, 0.145, 0.7873], ["Rb", "4c", 0.2019, 0.3383, 0.4112], ["Li", "4c", 0.0805, 0.5249, 0.5946], ["Li", "4c", 0.2084, 0.3115, 0.046], ["Li", "4c", 0.2254, 0.6758, 0.7678], ["B", "2b", 0, 0.1488, 0.5], ["B", "4c", 0.0053, 0.8547, 0.4093], ["B", "4c", 0.0127, 0.7161, 0.7654], ["B", "4c", 0.0485, 0.4173, 0.164], ["B", "4c", 0.1457, 0.5602, 0.9257], ["B", "4c", 0.1572, 0.9091, 0.3162], ["O", "2b", 0, 0.3376, 0.5], ["O", "2b", 0, 0.7477, 0.5], ["O", "4c", 0.0462, 0.0453, 0.5892], ["O", "4c", 0.0517, 0.5333, 0.2454], ["O", "4c", 0.0629, 0.4119, 0.9144], ["O", "4c", 0.0633, 0.75, 0.6813], ["O", "4c", 0.07, 0.8637, 0.2253], ["O", "4c", 0.1181, 0.7105, 0.8587], ["O", "4c", 0.1305, 0.8771, 0.4067], ["O", "4c", 0.1408, 0.3125, 0.1587], ["O", "4c", 0.2362, 0.4805, 0.6831], ["O", "4c", 0.2504, 0.0558, 0.0012]], "relaxed_in": "r²SCAN", "starting_structure": "a measured one from the Crystallography Open Database"}, "notes_on_the_results": {"notes": ["Band gap in mBJ, by VASP, on the structure that r²SCAN gave: 7.56 eV, indirect, from a point near k = (0.98, 0.3, −0.13) to Γ. The least direct gap is 7.65 eV, at Γ. Here k is in the reciprocal axes of the conventional cell.", "The potential's strength c, which follows from the cell's mean of |∇ρ|/ρ, is 1.45. Becke and Johnson's own potential has c = 1.", "Band gap in r²SCAN itself, by our DFT code in the ground state: 4.99 eV, indirect, from a point near k = (0, 0.67, 0) to Γ."]}, "run_times": {"this_calculation": ["VASP, mBJ ground state and band-edge search (44 atoms, 24 k-points): 38 min on 16 vCPUs (AMD EPYC)."]}}